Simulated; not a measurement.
{"formula": "C3H5N3O4S", "space_group": "P-1", "property": "spin–orbit splittings at the band edges", "method": {"name": "r²SCAN with spin–orbit coupling", "program": "dft", "known_error": "In our tests on 11 semiconductors with no atom heavier than tellurium, r²SCAN's split-off energies were typically 5% under the measured ones (in Carrier and Wei, arXiv:cond-mat/0403409), while its gaps are usually too narrow, and its spin splittings have had only one test against measurement (Sakano et al., arXiv:1205.3005)."}, "notes": ["The bands, and so the gap, were made self-consistent with spin–orbit coupling, with no atom moved.", "The crystal has an inversion, which with time reversal keeps every level twofold, so no band's spins are split.", "Coordinates of k are in the reciprocal axes of the conventional cell.", "The remaining notes are on the crystal's structure and ground state.", "In a crystal of molecules, the gap in r²SCAN+rVV10 was typically 35 to 45% narrower than by G₀W₀ in our tests."], "values": {"r²SCAN_gap_without_the_coupling_eV": 4.99, "r²SCAN_gap_with_the_coupling_eV": 4.99, "valence_top_at": "zone-boundary point k = (0.5, 0, −0.5)", "conduction_bottom_at": "zone-boundary point k = (0.5, 0, 0)", "valence_spin_splitting_meV": 0, "valence_spin_splitting_coefficient_α_eV_Å": 0, "conduction_spin_splitting_meV": 0, "conduction_spin_splitting_coefficient_α_eV_Å": 0}, "structure": {"cell": {"a": 5.323, "b": 7.758, "c": 8.489, "alpha": 106.24, "beta": 100.96, "gamma": 103.7}, "sites": [["C", "2i", 0.0417, 0.1102, 0.3321], ["C", "2i", 0.2822, 0.7364, 0.2739], ["C", "2i", 0.4095, 0.2598, 0.2952], ["H", "2i", 0.2334, 0.7782, 0.3955], ["H", "2i", 0.2718, 0.5881, 0.2302], ["H", "2i", 0.2834, 0.6342, 0.7915], ["H", "2i", 0.3141, 0.4837, 0.5996], ["H", "2i", 0.4781, 0.8245, 0.2784], ["O", "2i", 0.0885, 0.7097, 0.9574], ["O", "2i", 0.1552, 0.9358, 0.6194], ["O", "2i", 0.2289, 0.3164, 0.8655], ["O", "2i", 0.3299, 0.0954, 0.1625], ["N", "2i", 0.0788, 0.9964, 0.1769], ["N", "2i", 0.2528, 0.2725, 0.3983], ["N", "2i", 0.3745, 0.6115, 0.6964], ["S", "2i", 0.0349, 0.7605, 0.1212]], "relaxed_in": "r²SCAN+rVV10", "starting_structure": "a measured one from the Crystallography Open Database"}, "ground_state": {"method": "r²SCAN+rVV10", "program": "dft", "energy_above_hull_meV_per_atom": 290, "magnetic_order": "none"}, "notes_on_the_results": {"notes": ["Without the coupling, neither edge is a threefold level that lies clear of the other bands, so no split-off energy is given.", "The remaining notes are on the crystal's structure and ground state.", "Its volume ends 6% smaller than in the measured structure from which it began. The calculation leaves out thermal and zero-point expansion."]}, "run_times": {"this_property": ["r²SCAN single point (32 atoms, 45 k-points): 7 s on 16 vCPUs (AMD EPYC).", "r²SCAN single point (32 atoms, 140 k-points): 59 s on 4 vCPUs (Intel Xeon 6975P-C).", "r²SCAN single point with band energies, 3 runs (32 atoms, 45 k-points): from 18 s (bands at 30 k-points) to 29 s (bands at 151 k-points) on 4 vCPUs, summing to 73 s.", "r²SCAN+SOC single point with band energies (32 atoms, 45 k-points, with a search for the band edges over many further k-points): 18 s on 16 vCPUs (AMD EPYC).", "Together these used 15 vCPU-minutes."]}}